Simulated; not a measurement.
{"formula": "LiCr3Cl8", "space_group": "R-3m", "property": "band gap", "method": {"name": "HSE06, without phonons or spin–orbit coupling", "program": "The DFT code, with its own PAW data", "known_error": "In our tests on 44 magnetic insulators of 3d metals, HSE06 missed the measured gap, mostly an edge of absorption, by 0.7 eV on average, and was usually too wide."}, "notes": ["HSE06 can hold up moments and open a false gap in a compound that is really a metal, as many with one d electron or a mixed valence are.", "The remaining notes are on the crystal's structure and ground state.", "r²SCAN+U+rVV10 can choose the wrong magnetic order, or give one to a crystal that really has none."], "caution": "The crystal's structure or ground state is in some doubt; see the notes after the results.", "structure": {"cell": {"a": 7.146, "c": 17.271}, "sites": [["Li", "3a", 0, 0, 0], ["Cr", "9e", 0.5, 0, 0], ["Cl", "6c", 0, 0, 0.2462], ["Cl", "18h", 0.1596, 0.8404, 0.591]], "relaxed_in": "r²SCAN+U+rVV10 (U = 1 eV on Cr)", "starting_structure": "a calculated one from the Alexandria database"}, "values": {"band_gap_eV": 0.19, "gap_type": null, "least_direct_gap_eV": null, "sizes_of_the_largest_moments_within_atomic_spheres_μB": {"Cr": 3.59}}, "ground_state": {"method": "r²SCAN+U+rVV10", "program": "dft", "energy_above_hull_meV_per_atom": 25, "band_gap_eV": 0.0, "magnetic_order": "ferromagnetic", "kind_of_order_is_decided_in_this_method": false}, "notes_on_the_results": {"notes": ["By itself the majority spin has a gap of 0.19 eV, and the minority spin one of 4.98.", "The band edges were sought over the whole zone, but the least direct gap wasn't.", "HSE06's state is the lowest that the DFT code found in a search among other orbitals, spin states and valences, in the ground state's cell and magnetic order.", "It lies 5.0 meV per atom below the state that HSE06 reaches without a search, which over the whole zone has no gap, or one under 0.05 eV.", "Atoms of Cr whose moments are alike in size in r²SCAN+U+rVV10, at about 3.27 μB, have from 3.01 to 3.59 μB in it.", "Its electrons have less symmetry than the structure, which wasn't relaxed in that state.", "A distortion would probably widen the gap.", "The search can miss a lower state, and doesn't try orders of the charges or orbitals that need a larger cell.", "The gap is from a k-mesh of 64 points, and changes by under 1% on one of 216.", "The remaining notes are on the crystal's structure and ground state.", "The magnetic order is undecided, since the lowest states are too close to rank with confidence.", "The ground state's Fermi level lies about 0.3 eV below a gap of about 0.5 eV, with 1 hole between them for every 12 atoms.", "The crystal comes out as a metal with its U, which suits insulators: a U favours moments, and an order of charges or orbitals that would open a gap can be missed."]}, "run_times": {"this_property": ["HSE06 single point (12 atoms, 4×4×4 k-mesh, spin-polarised): 27 s on 16 vCPUs (Intel Xeon).", "HSE06 search for a lower state of the electrons (12 atoms, 4×4×4 k-mesh, spin-polarised): 3.3 min on 16 vCPUs (Intel Xeon).", "HSE06 single point with a search for the band edges (12 atoms, 4×4×4 k-mesh, spin-polarised): 26 s on 16 vCPUs (Intel Xeon).", "HSE06 single point with a search for the band edges, on a denser k-mesh (12 atoms, 6×6×6 k-mesh, spin-polarised): 68 s on 16 vCPUs (Intel Xeon).", "HSE06 single point, repeated for the band edges of the state without a search (12 atoms, 4×4×4 k-mesh, spin-polarised): 49 s on 16 vCPUs (Intel Xeon).", "HSE06 single point for the band edges of the state without a search (12 atoms, 4×4×4 k-mesh, spin-polarised): 45 s on 16 vCPUs (Intel Xeon).", "Together these used 1.8 vCPU-hours."]}}